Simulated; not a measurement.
{"material": "amorphous SiO₂/largely crystalline HfO₂ with an oxide layer of Na", "family": "dipole layers between amorphous silica and largely crystalline hafnia", "design": {"dopant": "Na", "codopant": null, "share": 50}, "added_cations_1e14_per_cm2": {"Na": 7.26}, "method": "Learned potentials made this structure. NEP89 quenched the two films, and PET-MAD relaxed them, and then, with every mass set to 25 u, melted the middle of the stack at 5000 K, held it at 3200 K for 4.5 ps, cooled it to 1400 K in 9 ps and then to 100 K, and relaxed it. r²SCAN at 500 eV (PAW, Γ point, dipole correction) then relaxed it for up to 12 steps, towards 0.12 eV/Å. Atoms tagged 0 stayed where the potentials put them, and those tagged 2 moved as one body. The undoped stacks' and crystalline oxides' values were calculated beforehand in the DFT code, with the same PAW files. A threshold shift is the vacuum step of a blank, which is the same stack with a layer of HfO₂, less this stack's.", "check_against_measurements": "This method missed its check: for six elements, differences between mean shifts were 0.32 V off, where 0.25 was allowed and predicting no change gives 0.44. That supports a large change's direction, and not its size. The other quantities are unchecked. No measured shift was compared for Na.", "limits": "There is no silicon channel, gate metal or fixed charge, and the layer was put at the interface by hand. The potentials have no explicit long-range electrostatics. PET-MAD's energies favour large dipoles more than r²SCAN's do, so it probably exaggerates differences between layers. The slab's free faces can set its gap. The melt's height is fixed by an assumed volume for each oxide, which the added thickness mostly repeats.", "note": "This is one small glass. Its step scatters from glass to glass by 0.6 to 1.2 V, depending on the layer, so only the mean of many is a prediction. A state's shares are as the DFT code divides it among the atoms, and another division would give other shares.", "zero_of_the_shifts": "The blank only adds HfO₂ to HfO₂, which should shift nothing, yet its vacuum step lies 0.26 ± 0.05 V from that of the stack with no layer, for an unknown cause. So the zero of these shifts is unsure by about that much, and those from the blank were mostly more negative than the measured ones.", "threshold_shift_of_all_cells_V": {"mean": -1.595, "standard_error": 0.097, "cells": 127, "mean_from_the_stack_with_no_layer": -1.33}, "r2SCAN": {"vacuum_step_hafnia_less_silica_eV": -0.501, "slab_gap_eV": 3.937, "highest_filled_state_shares": {"Si": 0.05, "O": 0.93, "Hf": 0.0, "Na": 0.01}, "lowest_empty_state_shares": {"Si": 0.04, "O": 0.51, "Hf": 0.34, "Na": 0.11}, "threshold_shift_V": -0.35, "largest_force_left_eV_per_angstrom": 0.113, "dopants": {"Na": {"effective_coordination_number": 3.76, "oxygen_bond_angstrom": 2.309, "share_of_its_oxygens_on_Si": 0.48, "share_of_its_oxygens_on_Hf": 0.64}}, "Si_O_Si_bridges": 44, "oxygens_on_one_Si": 8, "O_O_bonds": 0}, "structure_from_the_learned_potentials": {"cell_angstrom": [10.5, 10.5, 28.0], "elements": "Si O Si O O O O O O Si O O O O Si Si O Si O Si O O O O Si O Si Si O O Si O O Si Si Si O O O Si O Si O O O Si Si Si Si O O O O O O O O O O O Si Si O O Si O O Si O O O O O O O Hf Hf O O Hf O O O Hf O O Hf O Hf O O Hf O Hf O O Hf Hf O O Hf O O Hf O O O O Hf Hf Hf O O O O O Hf O Hf O O O O O O O O Hf Hf O O O Hf Hf Hf O O O O O O Hf Hf O O Na O O Na O Na Na Na Na Na Na", "tags": "000101000011010100011110011110011111011001010010000110010001110111100011112121111121212121212111112212112121222211122122222112111221221212221222111111111111", "positions_angstrom": [[9.522, 5.212, 6.303], [1.116, 10.161, 7.514], [8.882, 2.516, 6.296], [1.504, 9.642, 11.459], [2.77, 6.05, 5.47], [8.106, 3.484, 12.057], [8.828, 3.955, 5.519], [6.67, 3.954, 8.869], [2.35, 8.626, 5.588], [1.227, 9.735, 5.924], [10.062, 8.118, 12.558], [9.834, 5.504, 12.291], [7.623, 1.512, 6.029], [4.421, 8.298, 9.928], [9.323, 7.994, 6.243], [3.353, 4.406, 9.051], [2.025, 3.406, 5.208], [4.542, 7.228, 8.754], [2.175, 1.933, 7.259], [2.685, 0.182, 11.027], [8.358, 1.136, 10.626], [0.748, 1.806, 9.402], [2.328, 1.717, 11.458], [5.944, 7.46, 7.935], [6.15, 8.318, 6.555], [4.184, 10.369, 11.465], [9.215, 6.786, 13.09], [9.486, 7.762, 9.408], [2.734, 0.168, 9.366], [8.635, 5.38, 7.671], [1.447, 2.0, 5.802], [6.513, 9.864, 10.123], [6.072, 2.297, 10.825], [0.065, 7.278, 15.775], [9.459, 4.177, 11.493], [1.358, 2.729, 10.621], [1.71, 0.561, 5.081], [4.233, 3.084, 9.258], [5.778, 8.429, 12.257], [3.375, 7.465, 6.039], [9.518, 6.581, 5.46], [7.435, 2.036, 11.661], [7.717, 8.217, 6.135], [4.235, 5.749, 9.393], [3.365, 7.484, 7.664], [2.111, 4.739, 6.184], [0.989, 8.03, 11.648], [8.258, 4.146, 8.646], [6.875, 0.624, 7.195], [3.033, 4.495, 7.48], [9.944, 7.774, 7.749], [7.652, 6.783, 13.18], [0.222, 3.168, 11.665], [5.924, 9.937, 6.647], [8.842, 2.826, 7.894], [9.245, 9.328, 9.94], [4.935, 7.755, 5.584], [0.576, 4.932, 6.683], [10.242, 9.147, 5.554], [0.463, 7.535, 10.144], [8.009, 10.312, 9.692], [5.766, 2.674, 9.29], [5.98, 1.523, 8.188], [8.289, 6.891, 9.865], [5.279, 9.227, 11.034], [9.199, 4.303, 9.925], [10.174, 6.326, 17.116], [1.67, 0.915, 8.411], [10.326, 1.927, 5.924], [8.086, 10.448, 8.04], [2.077, 4.076, 10.013], [2.109, 7.143, 12.228], [5.396, 3.301, 18.504], [8.739, 8.697, 18.671], [1.578, 4.526, 22.915], [3.744, 2.892, 15.705], [8.583, 5.972, 21.385], [3.394, 1.289, 16.938], [3.129, 3.801, 17.697], [10.392, 7.554, 18.856], [1.596, 1.37, 19.178], [1.534, 6.109, 19.18], [6.826, 2.136, 20.909], [10.198, 2.12, 18.699], [1.571, 2.083, 22.852], [5.0, 8.574, 18.549], [3.327, 3.379, 22.491], [1.607, 8.645, 18.563], [6.828, 3.386, 22.495], [1.574, 6.785, 15.636], [5.081, 9.777, 22.911], [3.48, 2.087, 18.772], [10.325, 7.378, 20.894], [3.311, 7.59, 18.841], [5.266, 1.851, 14.905], [7.026, 8.671, 16.811], [8.611, 9.997, 16.914], [7.224, 1.824, 15.098], [6.831, 10.106, 21.098], [8.584, 9.784, 22.909], [6.849, 1.931, 18.83], [3.331, 4.85, 21.099], [8.657, 6.138, 19.192], [6.874, 7.635, 18.535], [10.328, 10.105, 21.088], [8.348, 3.337, 18.726], [3.326, 2.129, 20.903], [3.441, 6.323, 17.284], [5.081, 0.72, 21.389], [10.331, 8.632, 22.477], [1.579, 0.717, 21.376], [10.32, 2.132, 20.898], [7.307, 1.334, 13.068], [5.069, 0.891, 19.271], [8.572, 0.878, 19.31], [8.579, 2.09, 22.861], [5.081, 5.968, 21.388], [7.987, 3.605, 15.849], [3.332, 8.631, 22.481], [6.841, 7.384, 20.903], [3.335, 7.377, 20.899], [3.333, 10.102, 21.091], [5.075, 4.529, 22.919], [4.957, 4.442, 15.718], [8.264, 0.057, 15.023], [1.58, 7.336, 22.847], [0.136, 3.865, 17.654], [1.684, 5.141, 16.98], [8.678, 4.765, 17.445], [8.591, 7.34, 22.86], [6.83, 4.856, 21.106], [6.878, 5.914, 17.271], [8.579, 0.724, 21.383], [1.58, 5.963, 21.381], [5.021, 5.056, 17.627], [5.074, 2.086, 22.865], [10.235, 8.772, 16.245], [5.086, 7.336, 22.858], [8.58, 4.534, 22.916], [10.33, 4.85, 21.095], [5.106, 6.178, 19.316], [6.836, 8.634, 22.487], [10.326, 3.38, 22.487], [1.582, 9.777, 22.902], [2.128, 4.015, 15.319], [6.646, 6.604, 11.249], [7.051, 1.045, 17.041], [10.068, 0.929, 17.184], [1.497, 10.338, 17.065], [9.645, 6.611, 14.66], [6.838, 5.362, 14.716], [1.881, 8.531, 8.876], [5.167, 10.201, 17.033], [2.38, 5.757, 13.775], [6.781, 8.699, 14.181], [9.256, 10.307, 12.885]]}, "structure_after_r2SCAN": {"cell_angstrom": [10.5, 10.5, 28.0], "elements": "Si O Si O O O O O O Si O O O O Si Si O Si O Si O O O O Si O Si Si O O Si O O Si Si Si O O O Si O Si O O O Si Si Si Si O O O O O O O O O O O Si Si O O Si O O Si O O O O O O O Hf Hf O O Hf O O O Hf O O Hf O Hf O O Hf O Hf O O Hf Hf O O Hf O O Hf O O O O Hf Hf Hf O O O O O Hf O Hf O O O O O O O O Hf Hf O O O Hf Hf Hf O O O O O O Hf Hf O O Na O O Na O Na Na Na Na Na Na", "tags": "000101000011010100011110011110011111011001010010000110010001110111100011112121111121212121212111112212112121222211122122222112111221221212221222111111111111", "positions_angstrom": [[9.522, 5.212, 6.303], [1.116, 10.161, 7.514], [8.882, 2.516, 6.296], [1.651, 9.483, 11.433], [2.77, 6.05, 5.47], [8.15, 3.437, 12.071], [8.828, 3.955, 5.519], [6.67, 3.954, 8.869], [2.35, 8.626, 5.588], [1.227, 9.735, 5.924], [10.255, 7.982, 12.61], [9.924, 5.45, 12.163], [7.623, 1.512, 6.029], [4.45, 8.302, 9.924], [9.323, 7.994, 6.243], [3.371, 4.383, 9.053], [2.025, 3.406, 5.208], [4.542, 7.228, 8.754], [2.175, 1.933, 7.259], [2.761, 0.1, 11.002], [8.439, 1.15, 10.528], [0.741, 1.772, 9.406], [2.345, 1.62, 11.449], [5.944, 7.46, 7.935], [6.15, 8.318, 6.555], [4.268, 10.338, 11.455], [9.457, 6.639, 13.167], [9.519, 7.728, 9.415], [2.758, 0.159, 9.342], [8.635, 5.38, 7.671], [1.447, 2.0, 5.802], [6.578, 9.849, 10.136], [6.159, 2.242, 10.859], [0.57, 6.707, 15.754], [9.499, 4.1, 11.468], [1.39, 2.659, 10.627], [1.71, 0.561, 5.081], [4.276, 3.083, 9.305], [5.887, 8.36, 12.235], [3.375, 7.465, 6.039], [9.518, 6.581, 5.46], [7.557, 1.953, 11.665], [7.717, 8.217, 6.135], [4.219, 5.748, 9.383], [3.365, 7.484, 7.664], [2.111, 4.739, 6.184], [1.12, 7.866, 11.63], [8.258, 4.146, 8.646], [6.875, 0.624, 7.195], [3.033, 4.495, 7.48], [9.944, 7.774, 7.749], [7.905, 6.671, 13.386], [0.25, 3.082, 11.667], [5.924, 9.937, 6.647], [8.842, 2.826, 7.894], [9.295, 9.3, 9.942], [4.935, 7.755, 5.584], [0.576, 4.932, 6.683], [10.242, 9.147, 5.554], [0.502, 7.468, 10.129], [8.065, 10.292, 9.678], [5.808, 2.652, 9.329], [5.98, 1.523, 8.188], [8.314, 6.865, 9.864], [5.357, 9.178, 11.032], [9.219, 4.243, 9.911], [10.682, 5.723, 17.066], [1.67, 0.915, 8.411], [10.326, 1.927, 5.924], [8.086, 10.448, 8.04], [2.1, 4.01, 10.019], [2.216, 6.904, 12.145], [5.925, 2.652, 18.523], [9.302, 8.047, 18.613], [2.132, 3.841, 22.909], [4.226, 2.235, 15.708], [9.137, 5.286, 21.379], [3.897, 0.632, 16.958], [3.665, 3.15, 17.655], [10.94, 6.9, 18.855], [2.135, 0.712, 19.176], [2.079, 5.435, 19.155], [7.38, 1.45, 20.903], [10.745, 1.472, 18.686], [2.125, 1.397, 22.846], [5.549, 7.9, 18.562], [3.881, 2.693, 22.485], [2.158, 7.962, 18.552], [7.382, 2.7, 22.489], [2.06, 6.158, 15.577], [5.635, 9.091, 22.905], [4.026, 1.438, 18.767], [10.879, 6.693, 20.888], [3.871, 6.899, 18.83], [5.706, 1.09, 14.956], [7.543, 8.091, 16.806], [9.123, 9.41, 16.852], [7.649, 1.304, 15.13], [7.385, 9.42, 21.092], [9.138, 9.098, 22.903], [7.395, 1.295, 18.844], [3.885, 4.164, 21.093], [9.22, 5.481, 19.192], [7.43, 7.005, 18.508], [10.881, 9.419, 21.082], [8.901, 2.689, 18.734], [3.88, 1.443, 20.897], [3.989, 5.661, 17.241], [5.635, 0.034, 21.383], [10.885, 7.946, 22.471], [2.133, 0.031, 21.37], [10.874, 1.447, 20.892], [7.646, 1.152, 13.028], [5.617, 0.236, 19.262], [9.119, 0.216, 19.292], [9.133, 1.405, 22.855], [5.635, 5.282, 21.382], [8.497, 3.04, 15.876], [3.886, 7.945, 22.475], [7.395, 6.698, 20.897], [3.888, 6.691, 20.893], [3.887, 9.416, 21.085], [5.629, 3.843, 22.913], [5.552, 3.696, 15.714], [8.707, -0.42, 14.952], [2.134, 6.65, 22.841], [0.678, 3.239, 17.636], [2.219, 4.518, 16.93], [9.232, 4.129, 17.472], [9.144, 6.654, 22.854], [7.384, 4.17, 21.1], [7.412, 5.296, 17.276], [9.133, 0.038, 21.377], [2.134, 5.277, 21.375], [5.564, 4.388, 17.607], [5.628, 1.4, 22.859], [10.765, 8.205, 16.211], [5.64, 6.65, 22.852], [9.134, 3.848, 22.91], [10.884, 4.164, 21.089], [5.62, 5.487, 19.309], [7.39, 7.948, 22.481], [10.88, 2.694, 22.481], [2.136, 9.091, 22.896], [2.659, 3.417, 15.266], [6.851, 6.544, 11.432], [7.58, 0.45, 17.043], [10.601, 0.322, 17.151], [2.031, 9.683, 17.064], [10.12, 6.175, 14.584], [7.369, 4.93, 14.821], [1.866, 8.529, 8.863], [5.677, 9.585, 17.076], [2.462, 5.258, 13.551], [6.928, 8.502, 14.19], [9.478, 10.118, 12.766]]}, "run_times": ["melt and quench of 2 cells with the learned potential PET-MAD, 64 runs (156 atoms): 2,113 to 5,849 s each on 4 vCPUs (AMD EPYC, Intel Xeon).", "r²SCAN relaxation, 127 runs (156 atoms): 108 to 734 s each on 16 vCPUs (AMD EPYC, Intel Xeon).", "HSE06 single point, 4 runs (156 atoms): 373 to 751 s each on 16 vCPUs (AMD EPYC, Intel Xeon)."]}